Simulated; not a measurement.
{"formula": "MnCo", "space_group": "Pm-3m", "property": "magnetic ground state among collinear orders", "method": {"name": "r²SCAN", "program": "dft", "known_error": "On metals of V to Ni other than oxides and halides in our tests, it told rightly whether a magnet has a net moment or is an antiferromagnet in 82 of 96, made strong magnets' net moments 14% too large on average, and gave moments to 13 of 22 that have no magnetic order. Its competing phases and elements may have used one too. Put on one zero, their energies agreed within 0.13 meV per atom in nine of ten, but about one magnetic run in fifty ended in another state."}, "notes": ["The moments are spins alone, and a site's is that within a sphere whose radius is about 0.4 of its atom's shortest bond.", "The polarisation is averaged over about 0.1 eV.", "Moments that are too large can reverse the polarisation's sign, as they do in iron.", "r²SCAN puts the magnetic metals Cr, Fe and Co too low in energy beside many of their compounds, so one that has been made can seem unstable, most of all where that element is among its competing phases.", "In our tests r²SCAN made most magnetic metals' net moments too large, a few by over half. A weak moment can be several times too large, and even a large one may not be real.", "r²SCAN's large moments on Mn made several metals' volumes over 5% too large in our tests."], "caution": "Some of these results are doubtful; see the notes after them.", "values": {"magnetic_order": "ferromagnetic", "kind_of_order_is_decided_in_this_method": true, "net_moment_μB_per_formula_unit": 4.04, "magnetisation_T": 2.06, "site_moments_μB": {"Mn": 3.02, "Co": 1.15}, "spin_polarisation_at_fermi_level_percent": 85, "list_of_orders": [{"order": "parallel spins", "energy_meV_per_magnetic_atom": 0}, {"order": "spins opposed in 1/4 of the Co–Mn pairs at 2.46 Å, 1/3 of the Mn–Mn pairs at 2.84 Å and 1/3 of the Co–Co pairs at 2.84 Å (1.5 μB on Co)", "energy_meV_per_magnetic_atom": 79}, {"order": "spins opposed in half of the Co–Mn pairs at 2.46 Å, 1/3 of the Mn–Mn pairs at 2.84 Å and 1/3 of the Co–Co pairs at 2.84 Å (1.5 μB on Co)", "energy_meV_per_magnetic_atom": 192}]}, "structure": {"cell": {"a": 2.841}, "sites": [["Mn", "1a", 0, 0, 0], ["Co", "1b", 0.5, 0.5, 0.5]], "relaxed_in": "r²SCAN", "starting_structure": "a calculated one from the Open Quantum Materials Database"}, "ground_state": {"method": "r²SCAN", "program": "dft", "energy_above_hull_meV_per_atom": 71}, "notes_on_the_results": {"notes": ["By their coarse meshes of k-points, the list's energies can be several meV off.", "The crystal's relaxation began in space group Pmma with 4 atoms in the primitive cell, and ended within 0.03 Å of the higher symmetry of space group Pm-3m.", "This is the lowest state found from 18 collinear starts. The list's distances and energies, per Mn or Co atom, are from rougher runs with fewer k-points, on the structure relaxed from parallel spins. With the two compared states relaxed and with the full k-points, the best other state lies 47 meV per Mn or Co atom higher. The best other state turns over less often than the simplest orders do, as with two layers up and two down. Against parallel spins, one of the simplest lies at +168 meV per Mn or Co atom with the full k-points, and any that had only a rougher run may lie lower. The list leaves out further states, from +210 up."]}}